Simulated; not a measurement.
{"formula": "CdGa4P4S", "space_group": "R3m", "property": "point defect", "of": {"defect": "S vacancy"}, "method": {"name": "DD-RSH-CAM supercell at one k-point, with the atoms held where r²SCAN left them after a search in PBEsol, and corrected for its size", "program": "VASP 6.6.1, with our DFT code for the band gap and the permittivities, and pydefect 0.10.1 for the correction", "known_error": "Seven anion vacancies' levels were 0.2 eV from measured ones on average."}, "notes": ["Charges from +2 to −2 were calculated, in a supercell of 70 atoms whose images lie 10.3 Å apart. There, at one mean-value k-point, away from Γ, VASP relaxed 13 defect structures with PBEsol, and then, with r²SCAN, the best at each charge that the defect held. A relaxation stops, often at its first step in the second functional, once it is predicted to gain under 4 meV more in the first or 8 meV in the second, and that gain is counted. One that runs out of steps may have up to 50 meV left. The size correction (after Kumagai and Oba) uses a static permittivity of 11.1 to 11.2 by axis.", "VASP then ran DD-RSH-CAM on four of the defect's structures and on the perfect cell, with the atoms held. Those are the states that were stable in r²SCAN or might become so, and the hybrid hasn't tested any other charge. The valence-band top is the perfect cell's highest level, moved by r²SCAN's step from its k-point to the true top, and the gap of 2.5 eV is DD-RSH-CAM's by our DFT code. DD-RSH-CAM's share of exact exchange falls from 100% at short range to 12% at long range, which is the inverse of the crystal's electronic permittivity, and is half way between at 0.4 Å.", "The remaining notes are on the crystal's structure and ground state.", "The gap in r²SCAN is typically 20 to 30% too narrow, by our tests."], "caution": "Some of these results are doubtful; see the notes after them.", "structure": {"cell": {"a": 3.885, "c": 48.454}, "sites": [["Cd", "3a", 0, 0, 0], ["Ga", "3a", 0, 0, 0.1969], ["Ga", "3a", 0, 0, 0.4007], ["Ga", "3a", 0, 0, 0.5947], ["Ga", "3a", 0, 0, 0.7988], ["P", "3a", 0, 0, 0.0516], ["P", "3a", 0, 0, 0.2459], ["P", "3a", 0, 0, 0.4497], ["P", "3a", 0, 0, 0.8478], ["S", "3a", 0, 0, 0.6421]], "relaxed_in": "r²SCAN", "starting_structure": "a calculated one, made by putting other elements into a structure from the Materials Project or the Crystallography Open Database and relaxing it with the learned potential PET-OMat"}, "values": {"host_band_gap_eV": 2.51, "stable_charges": null, "transition_levels": [{"charges": "+2/0", "above_valence_band_eV": null, "below_conduction_band_eV": null}, {"charges": "0/-1", "above_valence_band_eV": null, "below_conduction_band_eV": null}, {"charges": "-1/-2", "above_valence_band_eV": null, "below_conduction_band_eV": null}]}, "ground_state": {"method": "r²SCAN", "program": "our DFT code", "energy_above_hull_meV_per_atom": 21, "magnetic_order": "none"}, "notes_on_the_results": {"notes": ["As the Fermi level rises through the gap, the defect's charge seems to go from +2 to 0, then −1, then −2. (+2/0) isn't settled: at a charge of +1, not every starting structure settled in the search for a distortion that traps its electron. Whatever that state's energy, the charges +2 and 0 cross 0.29 eV above the valence-band top and 2.21 eV below the conduction-band bottom. The charge of 0 may not be stable at all, since the state at a charge of +1 may lie lower. (0/−1) isn't settled, and came out 1.73 eV above the valence-band top and 0.77 eV below the conduction-band bottom. (−1/−2) isn't settled, and came out 2.18 eV above the valence-band top and 0.33 eV below the conduction-band bottom.", "Counting from the valence-band top, the study from r²SCAN's energies, in HSE06's gap of 2.4 eV, has (+2/0) unsettled at 0.14 eV; (0/−1) at 1.46 eV; (−1/−2) at 1.91 eV. That puts (0/−1) 0.90 eV and (−1/−2) 0.45 eV below HSE06's conduction-band bottom.", "At a charge of +2, its nearest Ga (at first 2.30 Å away) moves about 0.45 Å outwards, and its 3 nearest Cd (at first 2.54 Å away) move about 0.3 Å outwards. At a charge of 0, its nearest Ga (at first 2.30 Å away) moves about 0.1 Å inwards, and its 3 nearest Cd (at first 2.54 Å away) move about 0.5 Å inwards. At a charge of −1, with one unpaired electron and 41% of the atoms' spin on one Ga, its nearest Ga (at first 2.30 Å away) moves about 0.25 Å inwards, and its 3 nearest Cd (at first 2.54 Å away) move about 0.55 Å inwards. At a charge of −2, its nearest Ga (at first 2.30 Å away) moves about 0.35 Å inwards, and its 3 nearest Cd (at first 2.54 Å away) move by 0.4 to 0.9 Å inwards.", "Not every starting structure settled in the search for a distortion that traps an electron at a charge of +2, so a lower state at a charge of +1 may have been missed."]}, "run_times": {"this_property": ["Our DFT code, r²SCAN DFPT permittivity and Born charges with their ground state (10 atoms, 100 k-points, 675-point k-mesh for the density and further k-points of its own for the field's response): 45 s on 16 vCPUs (AMD EPYC).", "Our DFT code, RPA@r²SCAN dielectric matrix at one q-point with its ground state (10 atoms, 4 k-points, 881 empty bands, 150 eV screening cutoff): 15 s on 16 vCPUs (Intel Xeon).", "Our DFT code, DD-RSH-CAM single point (10 atoms, 49 k-points): 33 s on 16 vCPUs (Intel Xeon).", "Our DFT code, DD-RSH-CAM's screened stand-in single point with band energies (10 atoms, 49 k-points, bands at 1 k-point): 45 s on 16 vCPUs (AMD EPYC).", "Our DFT code, r²SCAN single point (10 atoms, 49 k-points): 6 s on 4 vCPUs (Intel Xeon Platinum 8375C).", "Our DFT code, HSE06 single point with band energies (10 atoms, 49 k-points, bands at 1 k-point): 39 s on 16 vCPUs (AMD EPYC).", "Our DFT code, r²SCAN single point with band energies (10 atoms, 121 k-points, bands at 4 k-points): 23 s on 4 vCPUs (Intel Xeon Platinum 8259CL).", "Our DFT code, r²SCAN DFPT Γ-point phonons, permittivity and Born charges with their ground state (10 atoms, 100 k-points, 675-point k-mesh for the density and further k-points of its own for the field's response): 76 s on 16 vCPUs (Intel Xeon).", "pydefect, finite-size charge corrections, 19 runs: 2 to 4 s each on 4 vCPUs (AMD EPYC), summing to 48 s.", "Its runs, timed or not, include those on the perfect crystal, and the semilocal search for the defect's structures."]}}